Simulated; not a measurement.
{"formula": "CsGdZnTe3", "space_group": "Cmcm", "property": "the gap in a hybrid made for molecules, with unscreened exchange at long range", "method": {"name": "a long-range corrected hybrid, starting from the crystal as relaxed in r²SCAN+rVV10", "program": "dft", "settings": {"hybrid": "CAM-B3LYP"}, "run_in": "CAM-B3LYP", "as_run": ["The DFT code calculated the crystal as relaxed in r²SCAN+rVV10, with no atom moved and in its magnetic order, in CAM-B3LYP, which has 19% exact exchange at short range and 65% at long range, with parameters fitted to molecules."], "in_general": "CAM-B3LYP (Yanai et al., 2004) and LC-ωPBE (Vydrov and Scuseria, 2006) lack a crystal's screening. Spin–orbit coupling and zero-point motion are left out. Allowing for those, in our tests CAM-B3LYP's gaps were 1 to 3 eV too wide in semiconductors and main-group oxides, and LC-ωPBE's 4 to 5, reaching 5 and 7 with partly filled d shells. CAM-B3LYP was within about 1 eV in alkali halides and alkaline-earth fluorides. The DFT code gives the levels and the moments. Our own scripts find the band edges, taking levels between the k-mesh's points from a like hybrid of shorter range.", "caveats": ["Spin–orbit coupling, which is left out, may narrow this gap. In our tests on 257 tellurides, pooled over methods from PBE and r²SCAN to hybrids and G₀W₀, it took 0.2 eV off the gap in the median, and up to 0.6."]}, "notes": ["The DFT code calculated the crystal as relaxed in r²SCAN+rVV10, with no atom moved and in its magnetic order, in CAM-B3LYP, which has 19% exact exchange at short range and 65% at long range, with parameters fitted to molecules."], "structure": {"cell": {"a": 4.413, "b": 16.711, "c": 11.714}, "sites": [["Cs", "4c", 0, 0.2563, 0.25], ["Gd", "4a", 0, 0, 0], ["Zn", "4c", 0, 0.5403, 0.25], ["Te", "4c", 0, 0.9419, 0.25], ["Te", "8f", 0, 0.376, 0.5592]], "relaxed_in": "r²SCAN+rVV10", "starting_structure": "a measured one from the Crystallography Open Database"}, "values": {"band_gap_by_CAM-B3LYP_in_eV": 4.68}, "notes_on_the_results": {"notes": ["Band gap (CAM-B3LYP): 4.68 eV, direct. That is in the zone of the magnetic cell, which is twice as large as the crystal's primitive cell and folds its bands. Spin–orbit coupling, which is left out, may narrow this gap. In our tests on 257 tellurides, pooled over methods from PBE and r²SCAN to hybrids and G₀W₀, it took 0.2 eV off the gap in the median, and up to 0.6. r²SCAN+rVV10's own gap is 1.79 eV, and direct.", "Moments in CAM-B3LYP: Gd 7.02 (7.02 before) μB, with a net moment of 0.00 μB per formula unit."]}, "run_times": {"this_calculation": ["CAM-B3LYP single point (24 atoms, 8 k-points, spin-polarised): 8.8 min on 32 vCPUs (AMD EPYC).", "The DFT code, double-range-separated hybrid single point with band energies (24 atoms, 8 k-points, bands at 4 k-points, spin-polarised): 8.2 min on 32 vCPUs (AMD EPYC).", "Together these used 9.1 vCPU-hours."]}}